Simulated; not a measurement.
{"formula": "CuMnTe4", "space_group": "P2/m", "property": "surface energy and work function", "of": {"face": "(0 0 1)", "terminations": ["Te, with Cu at 1.08 Å beneath it as cut", "Te, with Mn at 0.94 Å beneath it as cut"]}, "method": {"name": "r²SCAN+rVV10 on a slab", "program": "dft", "known_error": "In our r²SCAN tests on four faces of Fe and Ni, work functions were 0.25 to 1.0 eV too low, and Fe's mean surface energy matched measurement; other magnets' are untested."}, "notes": ["The slab was started in the crystal's magnetic order, and no other was tried at the face.", "The surface stress is rough: in our test on one face of a metal, it went from 0.8 to 1.9 N/m with the mesh and the thickness.", "The moments are sizes, for each element's outermost atoms, however deep those lie. Each is within a sphere whose radius is about 0.4 of its atom's shortest bond, so a change in that bond at the face changes the value by that alone.", "The cut breaks 4.5 Cu–Te (3.09 Å) and 4.5 Mn–Te (2.73 Å) bonds per nm², for the two new faces together.", "The slab's two sides differ, so its energy and stress are their means, and any pair of numbers is in the order of the terminations.", "The slab is bare and stoichiometric. A learned potential (PET-OMat) chose its cut and starting positions, from which r²SCAN+rVV10 relaxed it, with its middle held. A reconstruction may have been missed, and no other thickness was tried.", "The values leave out spin–orbit coupling.", "The remaining notes are on the crystal's structure and ground state.", "r²SCAN+rVV10 can give a metal moments that are too large, or that the real one lacks, and can choose the wrong order."], "caution": "The crystal's structure or ground state is in some doubt; see the notes after the results.", "structure": {"cell": {"a": 5.572, "b": 3.956, "c": 7.104, "beta": 91.07}, "sites": [["Cu", "1a", 0, 0, 0], ["Mn", "1f", 0, 0.5, 0.5], ["Te", "2m", 0.3053, 0, 0.3672], ["Te", "2n", 0.2185, 0.5, 0.8475]], "relaxed_in": "r²SCAN+rVV10", "starting_structure": "a calculated one from the Alexandria database", "slab": {"atoms": 12, "thickness_A": 14.2, "surface_cell": {"a": 3.96, "b": 5.57, "gamma": 90.0}}}, "values": {"mean_surface_energy_J_per_m2": 0.47, "work_function_eV": [5.16, 4.51], "mean_tensile_surface_stress_averaged_over_directions_N_per_m": 0.1, "outer_atoms_move_out_from_slab_middle_A": [{"Te": 0.01}, {"Te": 0.28}], "moment_within_spheres_of_topmost_atoms_μB": [{"Mn": 3.92}, {"Mn": 4.2}], "their_moment_within_spheres_in_the_crystal_μB": [{"Mn": 3.91}, {"Mn": 3.91}]}, "ground_state": {"method": "r²SCAN+rVV10", "program": "dft", "energy_above_hull_meV_per_atom": 38, "magnetic_order": "ferromagnetic", "kind_of_order_is_decided_in_this_method": false}, "notes_on_the_results": {"notes": ["Another cut of this face gives 0.48 J/m².", "Another cut of this face gives 0.56 J/m², as the mean of its two sides.", "The remaining notes are on the crystal's structure and ground state.", "Another structure of this formula, one built by analogy with a form of CuMnSe₄, in space group P2_1/c, lies 17 meV per atom below the crystal.", "The magnetic order is undecided, since the lowest states are too close to rank with confidence."]}, "run_times": {"this_property": ["The learned potential PET-OMat, first guess at the structure, which DFT may not use (6 atoms): 9 s on 4 vCPUs (AMD EPYC).", "The learned potential PET-OMat, screening and relaxations of candidate slabs, 3 runs (at most 96 atoms): from 55 s (1 face) to 4.8 min (13 faces) on 16 vCPUs (AMD EPYC), summing to 7.3 min.", "r²SCAN+rVV10 relaxation in a fixed cell, 6 runs (spin-polarised, cell with vacuum): from 31 s (12 atoms, 70 k-points, 6 steps) to 3.9 min (36 atoms, 25 k-points, 7 steps) on 16 vCPUs, summing to 15 min.", "r²SCAN+rVV10 single point, 12 runs (spin-polarised): from 25 s (6 atoms, 1,400 k-points) to 6.6 min (36 atoms, 49 k-points, cell with vacuum) on 16 vCPUs, summing to 23 min.", "Together these used 12 vCPU-hours.", "These runs were for 6 cuts of its faces together."]}}